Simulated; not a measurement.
{"formula": "Bi2Fe4O9", "space_group": "Pbam", "property": "the gap in a hybrid made for molecules, with unscreened exchange at long range", "method": {"name": "a long-range corrected hybrid, starting from the crystal as relaxed in r²SCAN+U (U = 2.5 eV on Fe)", "program": "dft", "settings": {"hybrid": "LC-wPBE"}, "run_in": "LC-ωPBE", "as_run": ["The DFT code calculated the crystal as relaxed in r²SCAN+U, with no atom moved and in its magnetic order, in LC-ωPBE, which has no exact exchange at short range and 100% at long range, on PBE."], "in_general": "CAM-B3LYP (Yanai et al., 2004) and LC-ωPBE (Vydrov and Scuseria, 2006) lack a crystal's screening. Spin–orbit coupling and zero-point motion are left out. Allowing for those, in our tests CAM-B3LYP's gaps were 1 to 3 eV too wide in semiconductors and main-group oxides, and LC-ωPBE's 4 to 5, reaching 5 and 7 with partly filled d shells. CAM-B3LYP was within about 1 eV in alkali halides and alkaline-earth fluorides. The DFT code gives the levels and the moments. Our own scripts find the band edges, taking levels between the k-mesh's points from a like hybrid of shorter range.", "caveats": ["Spin–orbit coupling, which is left out, may narrow this gap. In our tests on 266 insulators with bismuth, pooled over methods from PBE and r²SCAN to hybrids and G₀W₀, it took 0.45 eV off the gap in the median, and up to 1.7."]}, "notes": ["The DFT code calculated the crystal as relaxed in r²SCAN+U, with no atom moved and in its magnetic order, in LC-ωPBE, which has no exact exchange at short range and 100% at long range, on PBE."], "structure": {"cell": {"a": 8.036, "b": 8.462, "c": 6.036}, "sites": [["Bi", "4g", 0.1796, 0.3245, 0], ["Fe", "4e", 0, 0, 0.2592], ["Fe", "4h", 0.1474, 0.6638, 0.5], ["O", "2d", 0, 0.5, 0.5], ["O", "4g", 0.1503, 0.0692, 0], ["O", "4h", 0.134, 0.0931, 0.5], ["O", "8i", 0.1304, 0.7938, 0.2415]], "relaxed_in": "r²SCAN+U (U = 2.5 eV on Fe)", "starting_structure": "a measured one from the Crystallography Open Database"}, "values": {"band_gap_by_LC-ωPBE_in_eV": 8.86}, "notes_on_the_results": {"notes": ["Band gap (LC-ωPBE): 8.86 eV, indirect. The least direct gap is 8.88 eV. That is in the zone of the magnetic cell, which is twice as large as the crystal's primitive cell and folds its bands. Spin–orbit coupling, which is left out, may narrow this gap. In our tests on 266 insulators with bismuth, pooled over methods from PBE and r²SCAN to hybrids and G₀W₀, it took 0.45 eV off the gap in the median, and up to 1.7. r²SCAN+U's own gap is 2.60 eV, and its least direct gap is 2.61 eV.", "Moments in LC-ωPBE: Fe1 4.01 (3.95 before), Fe2 3.74 (3.69 before), O4 0.02 to 0.17 (0.02 to 0.18 before) μB, with a net moment of 0.00 μB per formula unit."]}, "run_times": {"this_calculation": ["LC-ωPBE single point (60 atoms, 6 k-points, spin-polarised): 8.1 min on 32 vCPUs (AMD EPYC).", "The DFT code, double-range-separated hybrid single point with band energies (60 atoms, 6 k-points, bands at 4 k-points, spin-polarised): 12 min on 32 vCPUs (AMD EPYC).", "Together these used 11 vCPU-hours."]}}